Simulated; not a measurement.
{"formula": "TaNiAu", "space_group": "C2/m", "property": "electric field gradients and quadrupole couplings", "method": {"name": "r²SCAN", "program": "our DFT code", "known_error": "These runs use's own PAW data, which differ from the ground state's."}, "notes": ["The gradients are for atoms at rest. Vzz is the tensor's principal value of largest size. A coupling is the size of eQVzz/h, for the isotope's tabulated quadrupole moment Q (Stone, IAEA, INDC(NDS)-0833, 2021).", "Spin–orbit coupling is left out, which can move the gradients at and beside Ta and Au. In our tests it moved some heavy elements' by next to nothing, and Bi's in Bi₂Se₃ by over half."], "caution": "Some of these results are doubtful; see the notes after them.", "values": {"sites": {"Ta": {"Vzz_1e21_V_per_m2": -7.51, "asymmetry": 0.73, "isotope": "181Ta", "quadrupole_coupling_size_MHz": 576, "highest_NQR_line_MHz": 116}, "Ni": {"Vzz_1e21_V_per_m2": 2.38, "asymmetry": 0.15, "isotope": "61Ni", "quadrupole_coupling_size_MHz": 9.34, "highest_NQR_line_MHz": 4.69}, "Au": {"Vzz_1e21_V_per_m2": -4.44, "asymmetry": 0.89, "Vzz_axis": "at 36° to its shortest bond (to Ni)", "isotope": "197Au", "quadrupole_coupling_size_MHz": 58.7, "highest_NQR_line_MHz": 33.0}}}, "structure": {"cell": {"a": 9.047, "b": 2.993, "c": 7.318, "beta": 114.38}, "sites": [["Ta", "4i", 0.0047, 0, 0.2799], ["Ni", "4i", 0.3314, 0, 0.4267], ["Au", "4i", 0.331, 0, 0.904]], "relaxed_in": "r²SCAN", "starting_structure": "a calculated one from the Alexandria database"}, "ground_state": {"method": "r²SCAN", "program": "our DFT code", "energy_above_hull_meV_per_atom": 34, "magnetic_order": "none"}, "notes_on_the_results": {"notes": ["By Löwdin's projections in our DFT code, Au's d orbitals hold 9.54 electrons, and dxy + dx²−y² − (dxz + dyz)/2 − dz² is +0.04, with z along the axis of Vzz. These counts move charge from anions to cations, so they compare only between sites with like neighbours, and to about 0.03 electron. A positive imbalance makes Vzz more positive, but uneven p orbitals, which aren't counted, often outweigh it.", "The gradient at Au is less sure than the known error says. Those of linear gold(I) were 11 to 38% too small, and those of square-planar gold(III) up to 1.9 mm/s off, most of all where the measured one is near zero.", "The gradient at Ni is less sure than the known error says. In our repeats of gradients over 0.3 × 10²¹ V/m² that passed our other checks, our DFT code's and VASP's sizes differed by over a quarter at 17 of 48 sites of Ni, against 4% of the sites of most other elements.", "At Ta and Ni, a coarser mesh of k-points may change the gradient by up to a quarter, or by 0.04 × 10²¹ V/m² where it is small.", "Where the asymmetry is near 1, Vzz's sign and axis say little."]}, "run_times": {"this_property": ["Our DFT code, r²SCAN single point with electric field gradients (6 atoms, 4,500 k-points): 37 s on 16 vCPUs (Intel Xeon).", "Our DFT code, r²SCAN single point with electric field gradients on a coarser k-mesh as a check (6 atoms, 2,100 k-points): 2.7 min on 4 vCPUs (Intel Xeon).", "Our DFT code, r²SCAN single point (6 atoms, 972 k-points): 40 s on 4 vCPUs (AMD EPYC).", "Together these used 23 vCPU-minutes."]}}